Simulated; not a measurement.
{"formula": "ZnWO4", "space_group": "P2/c", "property": "a first look at the mean thermal expansion and, from orthorhombic up, each axis's", "method": {"name": "quasi-harmonic phonons in a learned potential, starting from the crystal as relaxed in r²SCAN", "program": "the learned potential PET-OMat", "settings": {"potential": "PET-OMat"}, "run_in": "PET-OMat", "by_quantity": ["bulk modulus: PET-OMat, Reuss's bound at 300 K, on a structure that the potential relaxed and DFT didn't", "Grüneisen parameter: PET-OMat, quasi-harmonic to first order, on a structure that the potential relaxed and DFT didn't, at 300 K", "heat capacity: PET-OMat, quasi-harmonic to first order, at constant pressure, on a structure that the potential relaxed and DFT didn't, at 300 K", "linear thermal expansion: PET-OMat, quasi-harmonic to first order, on a structure that the potential relaxed and DFT didn't, at 300 K; a mean over directions", "mean linear thermal expansion: PET-OMat, quasi-harmonic to first order, on a structure that the potential relaxed and DFT didn't; a mean over directions"], "in_general": "The potential, not DFT, relaxes the crystal, whose phonons are calculated with it pulled and pushed. Grüneisen's relation gives the expansion, at the volume of 0 K. A potential's phonons can change erratically with strain. Which axis expands most is often wrong. The potential gives the forces and stresses. Our own scripts relax the crystal and take its compliance and force constants by finite differences, phonopy interpolates those, and the scripts sum over the modes.", "caveats": ["This first-order formula was chosen here over the full quasi-harmonic one because it matched measured expansions better, and this crystal may have been among those compared."]}, "structure": {"cell": {"a": 4.675, "b": 5.725, "c": 4.912, "beta": 90.57}, "sites": [["Zn", "2e", 0, 0.1797, 0.25], ["W", "2f", 0.5, 0.683, 0.25], ["O", "4g", 0.2438, 0.124, 0.5969], ["O", "4g", 0.2832, 0.394, 0.0635]], "relaxed_in": "r²SCAN", "starting_structure": "a measured one from the Crystallography Open Database"}, "values": {"mean_linear_thermal_expansion_at_300_K_by_a_learned_potential_in_10⁻⁶/K": 8.3, "mean_linear_thermal_expansion_from_300_to_1000_K_by_a_learned_potential_in_10⁻⁶/K": 9.4, "mean_Grüneisen_parameter_at_300_K_by_a_learned_potential": 1.19, "thermal_pressure_coefficient_at_300_K_by_a_learned_potential_in_MPa/K": 3.24, "Reuss_bulk_modulus_at_300_K_by_a_learned_potential_in_GPa": "126.9 (and 136.2 at 0 K without vibrations)", "heat_capacity_at_constant_pressure_at_300_K_by_a_learned_potential_in_J/(K·mol_of_atoms)": 19.2, "thermal_expansion_along_a_at_300_K_by_a_learned_potential_in_10⁻⁶/K": null, "thermal_expansion_along_b_at_300_K_by_a_learned_potential_in_10⁻⁶/K": null, "thermal_expansion_along_c_at_300_K_by_a_learned_potential_in_10⁻⁶/K": null}, "notes_on_the_results": {"notes": ["Thermal expansion, quasi-harmonic to first order, in the learned potential PET-OMat, which learned PBE. The potential itself relaxed the crystal, to 11.57 Å³ per atom, and every value here is for that structure, which DFT didn't relax. The phonons are on a dense mesh, with the crystal pulled and pushed a little. This tool gives the axes only where the symmetry is clearly orthorhombic or higher. It leaves out electrons, spins, defects, melting and other changes of phase, and any anharmonicity beyond the modes' shift with strain. PET-OMat learned the oxides and fluorides of W with a Hubbard U.", "At 300 K the mean linear coefficient is 8.3 × 10⁻⁶/K. The mean coefficient is 4.9 at 100 K, 7.1 at 200 K, 8.9 at 400 K, 9.2 at 500 K, 9.6 at 700 K, 9.8 at 1000 K and 9.9 at 1300 K, and averages 9.4 from 300 to 1000 K. The modes and the stiffness are kept as at 0 K, so a real crystal's coefficient usually rises further when hot.", "At 300 K the coefficient is the mean Grüneisen parameter, 1.19, times the heat capacity, 2.72 J/(K cm³), over three times the bulk modulus, 131.0 GPa by Reuss's bound, all at the volume that zero-point motion gives at 0 K. The first two multiply to the thermal pressure coefficient, by which the pressure rises at fixed volume: 3.24 MPa/K.", "The lowest third of the modes, at 134 cm⁻¹ on average and with 46% of their kinetic energy on Zn, have a Grüneisen parameter of 2.03, and add 5.9 × 10⁻⁶/K to the mean coefficient. For the middle third (310 cm⁻¹, 89% on O) those are 0.38 and 0.9, and for the highest (632 cm⁻¹, 95% on O) 0.94 and 1.4.", "Zero-point motion changes the static crystal's volume by +0.61%, and warming to 300 K by a further +0.49%. That takes the bulk modulus from the static crystal's 136.2 GPa to 126.9. The heat capacity at 300 K is 19.0 J/(K·mol of atoms) at constant volume, and 19.2 at constant pressure."]}, "run_times": {"this_calculation": ["The learned potential PET-OMat, relaxation (12 atoms): 14 s on 4 vCPUs (AMD EPYC).", "The learned potential PET-OMat, relaxation, and quasi-harmonic phonons in supercells (12-atom unit cell): 86 s on 4 vCPUs (AMD EPYC).", "Together these used 6.7 vCPU-minutes."]}}